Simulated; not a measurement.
{"material": "amorphous Sm₀.₆Hf₀.₄O₁.₇ on 4H-SiC", "family": "amorphous insulators on GaN and silicon carbide", "design": {"channel": "4H-SiC", "host": "Sm", "guest": "Hf", "share": 0.4, "nitrogen": 0}, "what": "one cell of amorphous Sm₀.₆Hf₀.₄O₁.₇", "formula": "Hf15Sm22O63", "method": "Quenched from the melt with the learned potential PET-MAD, which also gave the vibrations, and relaxed with its cell in r²SCAN (our DFT code). The gap with vibrations is from one snapshot, so its difference from the gap at rest is noisy. A gap is at Γ. It passes over one filled level for every 20 anions, and up to as many empty ones that are spread over fewer than ten atoms. The optical permittivity is from r²SCAN in VASP.", "check_against_measurements": {"summary": "Barriers for holes were compared with 18 photoemission values from three groups, mostly of simple oxides on GaN. A change of insulator within one group's values was 0.63 eV off, against 1.03 eV for predicting no change, but among the metal oxides alone it was hardly better than predicting no change. Barriers for electrons failed the same check (1.6 eV off, no better than no change), and oxynitrides, the interface's own dipole and the other properties are unchecked.", "properties": {"barrier for holes": {"bar": "missed, with an error in a change of 0.63 eV, where 0.5 was allowed and predicting no change gives 1.03", "least_change_taken_as_resolved": "0.65 eV"}}, "failed": {"barrier for electrons": "an error in a change of 1.63 eV, against a bar of 0.50 and 1.60 for predicting no change"}}, "known_limit": "Against 12 measured cases on GaN and SiC, ten of this method's conduction edges were within about 0.8 eV, as often high as low. MgO's was about 3 eV too low, and that of an oxide of Al and Ti 1.5 eV too high. So a change in the barrier for electrons between insulators was no better than predicting none. Where our DFT code holds a lanthanide's 4f shell in the core, it uses pslibrary's PAW files with an added f projector. That projector was set by agreement with VASP, so a repeat in VASP isn't wholly independent.", "caveats": ["The learned potential treated Sm as Y. DFT has Sm with its 4f shell in the core, so the edges leave out any 4f levels.", "By our own rule, a cell is partly crystallised if its cations' strongest Bragg peak is over half a perfect crystal's. Glassy ones have 0.15 to 0.4 of it, and some lie between.", "The hybrid's gaps of these glasses can miss those of real films by about 2 eV either way. Silica's is 9.9 eV against a measured 8.9 (Afanas'ev and Stesmans, 2000), and MgO's barriers on GaN are 2.3 eV for holes and 0.1 for electrons, against a measured 1.2 and 2.8 (Supardan and colleagues, 2019)."], "quench_ps": 13.8, "partly_crystallised": false, "density_g_cm3": 8.003, "optical_permittivity_zz": 4.126, "gap_ev": {"r2scan": 4.4, "hse06": 5.4, "dielectric_dependent_pbe0": 6.07, "dielectric_dependent_pbe0_with_vibrations": 6.002}, "cations": {"Hf": {"anions_around": 6.2, "median_bond_angstrom": 2.108}, "Sm": {"anions_around": 6.727, "median_bond_angstrom": 2.383}}, "largest_force_left_ev_angstrom": 0.037, "structure_from_learned_potential": {"lattice_angstrom": [[11.273, 0.0, 0.0], [0.0, 11.273, 0.0], [0.0, 0.0, 11.273]], "sites_fractional": [["O", 0.8647, 0.0923, 0.6529], ["Hf", 0.3826, 0.0063, 0.3065], ["Sm", 0.2687, 0.9618, 0.5625], ["O", 0.2642, 0.0489, 0.1789], ["Hf", 0.4643, 0.6941, 0.4744], ["O", 0.1519, 0.4816, 0.6994], ["O", 0.6616, 0.8355, 0.1435], ["Hf", 0.782, 0.4455, 0.8086], ["O", 0.0653, 0.5058, 0.4759], ["Sm", 0.2768, 0.4679, 0.2387], ["Sm", 0.9442, 0.4255, 0.3305], ["O", 0.6757, 0.601, 0.136], ["O", 0.041, 0.7692, 0.9386], ["O", 0.3177, 0.6172, 0.3976], ["O", 0.2036, 0.2007, 0.8582], ["Sm", 0.0836, 0.7242, 0.2999], ["O", 0.3616, 0.1409, 0.636], ["O", 0.0864, 0.5183, 0.2355], ["Sm", 0.2319, 0.3996, 0.8563], ["O", 0.4163, 0.8798, 0.4445], ["O", 0.8089, 0.8424, 0.907], ["Hf", 0.5375, 0.2327, 0.6367], ["O", 0.6439, 0.057, 0.9666], ["O", 0.9794, 0.0126, 0.4435], ["O", 0.176, 0.9829, 0.9616], ["O", 0.0943, 0.2607, 0.595], ["O", 0.6037, 0.8013, 0.5586], ["O", 0.3915, 0.8529, 0.1989], ["O", 0.6943, 0.208, 0.141], ["Sm", 0.0192, 0.5877, 0.057], ["Sm", 0.1806, 0.8459, 0.8139], ["Sm", 0.6956, 0.6963, 0.9607], ["O", 0.4021, 0.146, 0.0001], ["O", 0.9436, 0.2251, 0.3033], ["O", 0.3388, 0.9173, 0.7318], ["O", 0.5921, 0.5647, 0.5324], ["Sm", 0.0211, 0.1494, 0.7516], ["O", 0.8629, 0.5671, 0.9258], ["Sm", 0.9637, 0.9312, 0.0237], ["O", 0.2394, 0.0824, 0.4083], ["O", 0.8711, 0.5487, 0.6704], ["O", 0.4198, 0.3649, 0.6093], ["O", 0.8484, 0.0201, 0.155], ["Sm", 0.8377, 0.145, 0.4674], ["Hf", 0.6745, 0.0146, 0.1371], ["O", 0.0857, 0.8968, 0.1959], ["Sm", 0.7769, 0.7234, 0.2819], ["Sm", 0.7642, 0.9994, 0.791], ["Hf", 0.5634, 0.2255, 0.9899], ["O", 0.1472, 0.815, 0.4715], ["Sm", 0.1969, 0.6242, 0.5671], ["Sm", 0.0777, 0.0717, 0.2892], ["O", 0.9287, 0.7111, 0.1749], ["Hf", 0.686, 0.4258, 0.1343], ["O", 0.8653, 0.3498, 0.506], ["O", 0.3508, 0.3233, 0.3421], ["Sm", 0.8874, 0.2151, 0.103], ["Sm", 0.3719, 0.082, 0.8174], ["O", 0.66, 0.3794, 0.6779], ["O", 0.6695, 0.5983, 0.7916], ["O", 0.473, 0.1023, 0.4348], ["O", 0.7112, 0.0032, 0.4009], ["Sm", 0.7612, 0.6876, 0.5643], ["Hf", 0.3383, 0.6233, 0.9891], ["O", 0.6074, 0.0559, 0.6597], ["O", 0.9099, 0.0782, 0.9013], ["Hf", 0.991, 0.8774, 0.5554], ["O", 0.1995, 0.7003, 0.14], ["Sm", 0.2753, 0.2612, 0.5117], ["Hf", 0.7005, 0.4248, 0.4857], ["O", 0.5205, 0.3465, 0.117], ["Hf", 0.582, 0.9695, 0.5074], ["Hf", 0.2379, 0.8718, 0.0967], ["Hf", 0.5135, 0.7212, 0.1713], ["O", 0.3037, 0.7896, 0.9493], ["O", 0.5197, 0.226, 0.8145], ["O", 0.394, 0.5009, 0.8706], ["O", 0.9003, 0.7698, 0.4352], ["Hf", 0.224, 0.1713, 0.0404], ["O", 0.8004, 0.5585, 0.4035], ["O", 0.6411, 0.2518, 0.4833], ["Sm", 0.5319, 0.2504, 0.3027], ["O", 0.9292, 0.3408, 0.7779], ["O", 0.8486, 0.8346, 0.6666], ["O", 0.867, 0.4104, 0.143], ["O", 0.6968, 0.3632, 0.951], ["Hf", 0.0039, 0.4151, 0.6211], ["O", 0.5097, 0.7072, 0.9907], ["O", 0.0783, 0.74, 0.6804], ["O", 0.1763, 0.5514, 0.9513], ["O", 0.4056, 0.5783, 0.1492], ["Sm", 0.5031, 0.5223, 0.7103], ["O", 0.6606, 0.398, 0.3101], ["O", 0.5795, 0.7053, 0.334], ["Sm", 0.9266, 0.7071, 0.7973], ["O", 0.3812, 0.6549, 0.6299], ["O", 0.5194, 0.0703, 0.2133], ["O", 0.0606, 0.1426, 0.1034], ["O", 0.2346, 0.3418, 0.0709], ["O", 0.102, 0.9803, 0.6734]]}, "structure_after_r2scan": {"lattice_angstrom": [[11.139, 0.234, 0.139], [0.234, 11.432, -0.538], [0.139, -0.538, 11.427]], "sites_fractional": [["O", 0.8825, 0.0482, 0.6412], ["Hf", 0.3897, 0.9996, 0.292], ["Sm", 0.2569, 0.9852, 0.5476], ["O", 0.2727, 0.0411, 0.1641], ["Hf", 0.4715, 0.706, 0.4808], ["O", 0.1132, 0.5148, 0.7156], ["O", 0.6189, 0.8396, 0.14], ["Hf", 0.7734, 0.452, 0.8125], ["O", 0.1173, 0.4226, 0.4755], ["Sm", 0.2775, 0.4482, 0.2453], ["Sm", 0.9614, 0.4063, 0.331], ["O", 0.6777, 0.6064, 0.1549], ["O", 0.067, 0.7993, 0.9089], ["O", 0.3442, 0.6164, 0.3952], ["O", 0.1833, 0.2108, 0.8818], ["Sm", 0.0752, 0.755, 0.2914], ["O", 0.3649, 0.1649, 0.6412], ["O", 0.084, 0.5499, 0.266], ["Sm", 0.242, 0.3791, 0.8066], ["O", 0.4158, 0.8825, 0.4354], ["O", 0.7537, 0.881, 0.9455], ["Hf", 0.529, 0.256, 0.6444], ["O", 0.5856, 0.0673, 0.9247], ["O", 0.0024, 0.0073, 0.4364], ["O", 0.2606, 0.9869, 0.9381], ["O", 0.1203, 0.264, 0.6473], ["O", 0.5971, 0.8139, 0.5799], ["O", 0.3708, 0.8371, 0.1929], ["O", 0.6818, 0.1867, 0.104], ["Sm", 0.014, 0.5641, 0.0725], ["Sm", 0.2345, 0.8306, 0.777], ["Sm", 0.7011, 0.6986, 0.9815], ["O", 0.3876, 0.2125, 0.0138], ["O", 0.9202, 0.2057, 0.2916], ["O", 0.3775, 0.9328, 0.6891], ["O", 0.5938, 0.5699, 0.5293], ["Sm", 0.0177, 0.146, 0.7757], ["O", 0.8725, 0.5674, 0.9237], ["Sm", 0.9471, 0.9157, 0.0305], ["O", 0.2499, 0.0947, 0.393], ["O", 0.8624, 0.5332, 0.6668], ["O", 0.3998, 0.3886, 0.6263], ["O", 0.8038, 0.9949, 0.17], ["Sm", 0.8347, 0.1277, 0.4676], ["Hf", 0.653, 0.9991, 0.0772], ["O", 0.0905, 0.9048, 0.1784], ["Sm", 0.7637, 0.8244, 0.2811], ["Sm", 0.7489, 0.9891, 0.7812], ["Hf", 0.5588, 0.2547, 0.9877], ["O", 0.1536, 0.8204, 0.4649], ["Sm", 0.1974, 0.6139, 0.5364], ["Sm", 0.087, 0.0859, 0.2769], ["O", 0.9098, 0.7431, 0.1494], ["Hf", 0.6978, 0.4394, 0.1483], ["O", 0.8782, 0.3272, 0.5108], ["O", 0.3823, 0.332, 0.3502], ["Sm", 0.8809, 0.2053, 0.0935], ["Sm", 0.4007, 0.084, 0.8205], ["O", 0.6532, 0.3936, 0.6803], ["O", 0.6692, 0.606, 0.8045], ["O", 0.4801, 0.0964, 0.4231], ["O", 0.7074, 0.9756, 0.426], ["Sm", 0.7683, 0.6929, 0.5555], ["Hf", 0.3241, 0.6039, 0.0013], ["O", 0.6038, 0.0829, 0.6617], ["O", 0.8748, 0.085, 0.906], ["Hf", 0.9901, 0.8885, 0.5697], ["O", 0.1823, 0.6996, 0.1057], ["Sm", 0.2768, 0.2759, 0.5009], ["Hf", 0.7144, 0.4232, 0.4952], ["O", 0.535, 0.3675, 0.1369], ["Hf", 0.5602, 0.9738, 0.5224], ["Hf", 0.2415, 0.8692, 0.0698], ["Hf", 0.5039, 0.7034, 0.1858], ["O", 0.314, 0.7577, 0.931], ["O", 0.5076, 0.2649, 0.8184], ["O", 0.3843, 0.5007, 0.8606], ["O", 0.9014, 0.7837, 0.4369], ["Hf", 0.2188, 0.1643, 0.0472], ["O", 0.8312, 0.536, 0.4304], ["O", 0.6395, 0.2584, 0.4874], ["Sm", 0.5551, 0.2396, 0.2978], ["O", 0.9135, 0.3328, 0.7695], ["O", 0.8604, 0.8194, 0.6886], ["O", 0.8849, 0.4098, 0.1372], ["O", 0.6985, 0.3806, 0.9607], ["Hf", 0.0021, 0.398, 0.627], ["O", 0.506, 0.6708, 0.0101], ["O", 0.0886, 0.7465, 0.652], ["O", 0.1862, 0.4816, 0.9864], ["O", 0.3889, 0.5713, 0.1587], ["Sm", 0.4972, 0.5545, 0.7182], ["O", 0.699, 0.3846, 0.3136], ["O", 0.5903, 0.7249, 0.3445], ["Sm", 0.9706, 0.6754, 0.7822], ["O", 0.361, 0.6807, 0.6331], ["O", 0.5173, 0.0585, 0.1933], ["O", 0.0491, 0.0936, 0.0687], ["O", 0.1632, 0.281, 0.1845], ["O", 0.1115, 0.978, 0.6851]]}, "run_times": ["r²SCAN and HSE06 on the channel's crystal in our DFT code (8 atoms): 8 s on 16 vCPUs (Intel Xeon).", "melt, quench and vibrations of the glass with PET-MAD, 6 runs (100 atoms): 1,851 to 1,987 s each on 4 vCPUs (AMD EPYC).", "r²SCAN relaxation of the glass in our DFT code, 6 runs (100 atoms): 214 to 897 s each on 16 vCPUs (Intel Xeon).", "levels of the glass in our DFT code, once with HSE06 and twice with dielectric-dependent PBE0, 6 runs (100 atoms): 527 to 789 s each on 16 vCPUs (Intel Xeon).", "melt and quench of the insulator on the channel with PET-MAD, 10 runs (269 atoms): 707 to 1,552 s each on 16 vCPUs (AMD EPYC, Intel Xeon).", "r²SCAN relaxation of the stack in our DFT code, 10 runs (365 atoms): 234 to 683 s each on 16 vCPUs (AMD EPYC, Intel Xeon)."]}